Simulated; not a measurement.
{"formula": "Ga2Sn3", "space_group": "R-3c", "property": "Bader charges", "method": {"name": "r²SCAN, with Bader's analysis of the density", "program": "our DFT code", "known_error": "In our tests on over 100 crystals, our DFT code's and VASP's mean charges of an element differed by 0.01 e in the median, and by about 0.3 e at most, in perchlorates, where our DFT code's match a calculation with all the electrons."}, "notes": ["A Bader charge is not an oxidation state: in a salt it's usually smaller, and in an alloy it also counts how the atoms share the space.", "Our own script averages the atoms' charges, and gives any maximum of the density on a bond between two like atoms of a non-metal or metalloid to those atoms.", "Electrons between the atoms, as in an electride, count as an atom's unless the density has a maximum there.", "The values leave out spin–orbit coupling.", "The remaining notes are on the crystal's structure and ground state.", "r²SCAN puts grey tin, the reference for Sn, about 0.1 eV per atom too far below white tin, the metal (against the real difference in Mehl et al., arXiv:2010.07168). So a metal's formation energy can be about 0.1 eV too high for each Sn atom, as our fit to measured intermetallics also finds, with a wide scatter. That changes its energy above the hull only where elemental Sn is a competing phase."], "values": {"mean_charges_e": {"Ga": -0.11, "Sn": 0.07}, "mean_basin_volumes_Å3": {"Ga": 20.9, "Sn": 27.3}}, "structure": {"cell": {"a": 7.505, "c": 15.206}, "sites": [["Ga", "12c", 0, 0, 0.0907], ["Sn", "18e", 0.2571, 0, 0.25]], "relaxed_in": "r²SCAN", "starting_structure": "a calculated one from the Alexandria database"}, "ground_state": {"method": "r²SCAN", "program": "our DFT code", "energy_above_hull_meV_per_atom": 215, "magnetic_order": "none"}, "run_times": {"this_property": ["Our DFT code, r²SCAN single point with Bader charges (10 atoms, 500 k-points): 14 s on 4 vCPUs (AMD EPYC)."]}}